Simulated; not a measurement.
{"fragment": "Ru(acac)3", "formula": "RuC15H21O6", "covered_by": "Zn*, 25 in the cell, or 15.7 a nm²", "abbreviations": {"acac": "acetylacetonate, C5H7O2"}, "face": "Ru(0001)", "about": "Part of a network of reactions for the thermal atomic layer deposition of Ru on itself. The slab was cut from the crystal at rev-vdW-DF2's lattice (a = 2.711, c = 4.276 Å), and is 6.4 Å thick, with its lowest 50% of atoms held. In rev-vdW-DF2's tests of this slab with Cl, CO and an adatom, a finer k-mesh than the energies' moved an energy of adsorption by up to 0.01 eV (0.5%), a wider cell (where the site was the same) by 0.01 eV (0.6%), and more held layers by 0.07 eV (3.3%), where the percentages are of those energies' mean size.", "method": "Plane-wave PAW DFT in our DFT code. rev-vdW-DF2 made the structures and vibrations, from starts that learned potentials proposed, and r²SCAN+rVV10, optB88-vdW and RPBE are single points on those structures. optB88-vdW is close kin to rev-vdW-DF2, so their agreement shows little. RPBE has no dispersion, so it binds large fragments too weakly, to the slab and to each other. A star marks what is adsorbed. Energies are electronic, with no zero-point energy unless they say so. PET-MAD ran with D3 dispersion. The slab is Ru100, with its lowest 50 atoms held, in a cell of 1.59 nm² by 30 Å, with a dipole correction. Its k-mesh is 2×2 shifted for structures and 3×3 shifted for energies, which are extrapolated from a Gaussian smearing of 0.2 eV. Each energy had a search for lower electronic states. rev-vdW-DF2's also tested for a magnet, and the other methods have spin only where it found one. In a bond or a structure the slab's atoms are marked (s) and the layer's (l), and z is from the slab's highest atom under the layer alone. Atoms count as bonded within 1.22 times the sum of their covalent radii plus 0.1 Å, and hollows of different stacking aren't told apart. Wavenumbers are with the slab held still, so by the reduced mass the stretch of a bond to one of its atoms is too low, by up to about half where that atom is much the lighter. The layer is held still too, so the stretch of a heavy atom's bond to one of its light atoms can be several times too low. The layer serves as the surface. Its atoms stay near their places in the lowest arrangement found in which all touch the slab, and none of the slab's moves by over about 1.8 Å. Each energy is taken against that layer alone. Whatever the equation names is added to the whole layer. Whether such a layer would form, or last at a process's temperature, isn't tested here.", "the_layer_alone_in_rev-vdW-DF2": {"copies_by_their_bonds": {"Zn to 3 Ru": 25}, "contacts_of_bonding_length_between_copies": {"Zn–Zn": 75}}, "known_errors": ["Against 9 binding energies of H, O and small molecules on Ru, Rh and Ir, derived from measurements, the mean absolute error was 0.33 eV (29% of the mean size) in rev-vdW-DF2, 0.49 (43%) in r²SCAN+rVV10, 0.33 (29%) in optB88-vdW and 0.29 (25%) in RPBE. In rev-vdW-DF2, all of them were too strong. RPBE's error is mostly that of NH₃ and two alkanes, which it binds too weakly or not at all. In rev-vdW-DF2, 7 differences between them of over 0.2 eV (0.61 on average) were 25% off, and 100% had the right sign. So rev-vdW-DF2 missed our pass mark (0.2 eV and 25%, with differences under 50% off and 85% right in sign). Trends between faces are barely tested. No measured case had a halogen, a precursor or a large ligand, or was on Mo or a compound.", "In all 26 whole reactions that were checked against tabulated enthalpies (of metal halides, carbonyls and RuO₄), all four methods put the way from the gaseous precursor to the film too far uphill, by a mean 1.6 to 1.9 eV a molecule (47% to 57% of the mean size). Their spread doesn't show this error, and how it's shared among the steps is unknown.", "That check is of clean faces. Among spectators only two values were checked, water's binding among O on Ru and CO's barrier to burning among O on Rh (with 0.44 of a layer, against the measured 0.5), and the mean absolute error was 0.18 eV (20% of the mean size) in rev-vdW-DF2, 0.33 (37%) in r²SCAN+rVV10, 0.18 (21%) in optB88-vdW and 0.27 (30%) in RPBE. These are too few for a pass.", "A lower arrangement may exist. A fragment that is no step's reactant has seldom had such a start.", "Of 161 random states and tops on covered faces, a search twice as long from another seed found one lower by over 0.1 eV for 29 (18%), by 1.12 eV at most, and only a higher one for 25. It found one for 1 of the 2 that had none.", "In 14 random cases with no spin in the narrower cells, VASP's r²SCAN+rVV10 gave the saddles' heights over their two ends within 0.008 eV of this program's on average (1.0% of their mean size), and 0.04 eV at worst."], "search": "The learned potential PET-MAD relaxed 112 starts, and then 96 changes to the lowest. The starts brought the free molecule down onto the layer, so a lower form may lie behind a barrier. Another learned potential relaxed the lowest again, with more starts. DFT relaxed 4 of the proposed structures.", "reaction": "Ru(acac)3(g) → Ru(acac)3*", "its_energy_eV": {"covered": {"rev-vdW-DF2": -0.56, "r²SCAN+rVV10": -0.74, "optB88-vdW": -0.76, "RPBE": 0.29, "range": "1.05 eV, 179% of their mean size (0.20 eV without RPBE)", "signs": "differ, but only by RPBE's"}, "clean": {"rev-vdW-DF2": -3.3, "r²SCAN+rVV10": -3.88, "optB88-vdW": -3.23, "RPBE": 1.01}}, "rise_from_the_clean_face_eV": {"rev-vdW-DF2": 2.73, "r²SCAN+rVV10": 3.14, "optB88-vdW": 2.47, "RPBE": -0.73, "range": "3.87 eV, 171% of their mean size (0.67 eV without RPBE)", "signs": "differ, but only by RPBE's"}, "in_rev-vdW-DF2": {"bonded": "no bond to the slab", "bonded_on_the_clean_face": "Ru to 1 Ru; C to 1 Ru (×5); O to 1 Ru (×3)", "bonds_to_the_slab_Å": "none, and the nearest contact is 2.96 Å", "own_bonds_Å": {"C2–C6": 1.51, "Ru1–O7": 1.99, "C6–O7": 1.29, "C6–C8": 1.41, "C8–C10": 1.41, "C10–C11": 1.51, "Ru1–O15": 2.0, "C10–O15": 1.29, "C16–C20": 1.5, "Ru1–O21": 2.01, "C20–O21": 1.28, "C20–C22": 1.41, "C22–C24": 1.4, "C24–C25": 1.5, "Ru1–O29": 2.0, "C24–O29": 1.29, "C30–C34": 1.5, "Ru1–O35": 2.0, "C34–O35": 1.29, "C34–C36": 1.4, "C36–C38": 1.41, "C38–C39": 1.5, "Ru1–O43": 2.02, "C38–O43": 1.28}, "bader_charge_e": 0.01, "bader_charges_e": {"Ru1": 1.67, "C2": 0.02, "C6": 0.73, "O7": -1.06, "C8": -0.06, "C10": 0.73, "C11": 0.02, "O15": -1.06, "C16": 0.01, "C20": 0.75, "O21": -1.07, "C22": -0.06, "C24": 0.72, "C25": 0.01, "O29": -1.06, "C30": 0.03, "C34": 0.72, "O35": -1.07, "C36": -0.05, "C38": 0.76, "C39": 0.01, "O43": -1.07}, "work_function_eV": {"the_layer_alone": 4.74, "with_it": 4.05}, "moment_of_the_cell_μB": 1.11, "wavenumbers_cm-1": "18 20 29 31 33 43 48 59 65 68 72 78 81 82 90 94 98 110 164 175 178 180 181 194 204 224 229 237 250 252 255 271 284 312 319 349 415 422 429 443 453 460 528 534 535 604 616 630 638 642 652 666 668 679 765 768 772 921 923 925 936 938 939 996 1000 1003 1004 1008 1010 1010 1012 1013 1016 1017 1017 1184 1187 1189 1256 1256 1261 1337 1341 1343 1349 1349 1350 1359 1369 1384 1408 1410 1411 1415 1421 1422 1422 1423 1425 1433 1440 1443 1491 1499 1508 1510 1513 1524 2919 2937 2941 2954 2955 2955 2991 2995 2997 3007 3008 3008 3031 3031 3043 3049 3050 3051 3096 3105 3107", "structure_Å": "Ru1 0.00 0.00 7.94; C2 1.35 -3.16 10.48; H3 1.49 -3.92 9.69; H4 0.92 -3.64 11.36; H5 2.34 -2.76 10.72; C6 0.48 -2.06 9.94; O7 0.96 -1.44 8.92; C8 -0.76 -1.78 10.56; H9 -1.02 -2.39 11.42; C10 -1.68 -0.79 10.19; C11 -2.95 -0.60 10.98; H12 -3.04 -1.33 11.79; H13 -3.81 -0.69 10.31; H14 -2.97 0.41 11.41; O15 -1.55 0.03 9.20; C16 -2.73 2.55 5.88; H17 -2.02 3.20 5.34; H18 -3.06 3.10 6.77; H19 -3.60 2.36 5.24; C20 -2.04 1.28 6.30; O21 -0.94 1.45 6.93; C22 -2.62 0.03 6.00; H23 -3.56 0.04 5.44; C24 -2.06 -1.22 6.29; C25 -2.76 -2.48 5.87; H26 -2.08 -3.11 5.27; H27 -3.67 -2.28 5.28; H28 -3.04 -3.06 6.76; O29 -0.95 -1.42 6.92; C30 2.60 2.65 10.07; H31 2.39 2.23 11.06; H32 2.04 3.59 9.99; H33 3.67 2.87 9.98; C34 2.13 1.70 9.00; O35 0.89 1.37 9.10; C36 3.02 1.26 8.01; H37 4.04 1.62 8.07; C38 2.69 0.46 6.90; C39 3.75 0.16 5.87; H40 4.76 0.34 6.25; H41 3.60 0.81 4.99; H42 3.66 -0.88 5.52; O43 1.54 -0.02 6.64"}, "notes": ["Ru(acac)3* is bound differently on the clean face (Ru to 1 Ru; C to 1 Ru (×5); O to 1 Ru (×3)), so the two faces' values are of unlike states."], "run_times": ["a search for a fragment's layers with the learned potential PET-MAD (129 atoms): 1,921 s on 16 vCPUs (Intel Xeon).", "anneals by molecular dynamics, and relaxations with a learned potential, and not DFT (125 atoms): 133 s on one shared H100.", "relaxations with a learned potential, and not DFT, 2 runs (125 to 168 atoms): 1 to 64 s each on one shared H100.", "rev-vdW-DF2 relaxation of a slab in our DFT code, 6 runs (125 to 168 atoms): 103 to 3,836 s each on 16 vCPUs (AMD EPYC, Intel Xeon).", "rev-vdW-DF2 single point on a slab in our DFT code, with a search for lower electronic states, 2 runs (125 atoms): 157 to 946 s each on 16 vCPUs (AMD EPYC, Intel Xeon).", "a search for a fragment's poses with the learned potential PET-MAD (168 atoms): 2,516 s on 16 vCPUs (AMD EPYC).", "a run of our DFT code that needed more memory (125 atoms): 373 s on 16 vCPUs (Intel Xeon).", "rev-vdW-DF2 single point on a slab in our DFT code, with a search for lower electronic states, 2 runs (125 to 168 atoms): 466 to 1,987 s each on 32 vCPUs (AMD EPYC, Intel Xeon).", "r²SCAN+rVV10 single point on a slab in our DFT code, with a search for lower electronic states (125 atoms): 500 s on 16 vCPUs (AMD EPYC).", "optB88-vdW single point on a slab in our DFT code, with a search for lower electronic states (125 atoms): 170 s on 16 vCPUs (Intel Xeon).", "RPBE single point on a slab in our DFT code, with a search for lower electronic states (125 atoms): 166 s on 16 vCPUs (Intel Xeon).", "rev-vdW-DF2 force constants of an adsorbate by finite differences in our DFT code, 8 runs (168 atoms): 3,727 to 9,391 s each on 16 vCPUs (AMD EPYC, Intel Xeon).", "r²SCAN+rVV10 single point on a slab in our DFT code, with a search for lower electronic states (168 atoms): 2,239 s on 32 vCPUs (AMD EPYC).", "optB88-vdW single point on a slab in our DFT code, with a search for lower electronic states (168 atoms): 677 s on 32 vCPUs (AMD EPYC).", "RPBE single point on a slab in our DFT code, with a search for lower electronic states (168 atoms): 632 s on 32 vCPUs (AMD EPYC)."]}